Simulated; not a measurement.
{"formula": "KTlSnF6", "space_group": "P-31c", "property": "electric field gradients and quadrupole couplings", "method": {"name": "r²SCAN", "program": "dft", "known_error": "In our tests on 74 crystals, 83 quadrupole couplings of various elements lay typically 10% from the measured ones, and within 25% four times in five, though small ones can be far off."}, "notes": ["The gradients are for atoms at rest. Vzz is the tensor's principal value of largest size. A coupling is the size of eQVzz/h, for the isotope's tabulated quadrupole moment Q (Stone, IAEA, INDC(NDS)-0833, 2021).", "Spin–orbit coupling is left out, which can move the gradients at and beside Tl and Sn. In our tests it moved some heavy elements' by next to nothing, and Bi's in Bi₂Se₃ by over half.", "We haven't compared a gradient at Tl with measurement, so the known error doesn't cover it.", "The remaining notes are on the crystal's structure and ground state.", "Without spin–orbit coupling, the gap in r²SCAN of a halide of Tl or Pb is typically about 10% too narrow.", "With spin–orbit coupling a gap in r²SCAN is usually too narrow, so it needn't be nearer the real one than the gap without."], "values": {"sites": {"K": {"Vzz_1e21_V_per_m2": 1.76, "asymmetry": 0.0, "Vzz_axis": "along c", "isotope": "39K", "quadrupole_coupling_size_MHz": 2.56, "highest_NQR_line_MHz": 1.28}, "Tl": {"Vzz_1e21_V_per_m2": 6.0, "asymmetry": 0.0}, "Sn": {"Vzz_1e21_V_per_m2": 2.74, "asymmetry": 0.0}, "F": {"Vzz_1e21_V_per_m2": 10.9, "asymmetry": 0.09}}}, "structure": {"cell": {"a": 6.466, "c": 9.577}, "sites": [["K", "2c", "1/3", "2/3", 0.25], ["Tl", "2b", 0, 0, 0], ["Sn", "2d", "2/3", "1/3", 0.25], ["F", "12i", 0.0779, 0.414, 0.635]], "relaxed_in": "r²SCAN", "starting_structure": "a calculated one from the Alexandria database"}, "ground_state": {"method": "r²SCAN", "program": "dft", "energy_above_hull_meV_per_atom": 31, "magnetic_order": "none"}, "run_times": {"this_property": ["r²SCAN single point with electric field gradients (18 atoms, 144 k-points): 37 s on 4 vCPUs (Intel Xeon)."]}}